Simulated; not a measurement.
{"material": "amorphous SiO₂/largely crystalline HfO₂ with an oxide layer of 50% B and 50% Sc", "family": "dipole layers between amorphous silica and largely crystalline hafnia", "design": {"dopant": "B", "codopant": "Sc", "share": 50}, "added_cations_1e14_per_cm2": {"B": 3.63, "Sc": 3.63}, "method": "Learned potentials made this structure. NEP89 quenched the two films, and PET-MAD relaxed them, and then, with every mass set to 25 u, melted the middle of the stack at 5000 K, held it at 3200 K for 4.5 ps, cooled it to 1400 K in 9 ps and then to 100 K, and relaxed it. r²SCAN at 500 eV (PAW, Γ point, dipole correction) then relaxed it for up to 12 steps, towards 0.12 eV/Å. Atoms tagged 0 stayed where the potentials put them, and those tagged 2 moved as one body. The undoped stacks' and crystalline oxides' values were calculated beforehand in the DFT code, with the same PAW files. A threshold shift is the vacuum step of a blank, which is the same stack with a layer of HfO₂, less this stack's.", "check_against_measurements": "This method missed its check: for six elements, differences between mean shifts were 0.32 V off, where 0.25 was allowed and predicting no change gives 0.44. That supports a large change's direction, and not its size. The other quantities are unchecked. No measured shift was compared for B. Measured with Sc alone, in other stacks: −0.05 V for a whole film of its oxide, with fixed charge taken out (Adachi et al., ECS Transactions 11(4), 157, 2007).", "limits": "There is no silicon channel, gate metal or fixed charge, and the layer was put at the interface by hand. The potentials have no explicit long-range electrostatics. PET-MAD's energies favour large dipoles more than r²SCAN's do, so it probably exaggerates differences between layers. The slab's free faces can set its gap. The melt's height is fixed by an assumed volume for each oxide, which the added thickness mostly repeats.", "note": "This is one small glass. Its step scatters from glass to glass by 0.6 to 1.2 V, depending on the layer, so only the mean of many is a prediction. A state's shares are as the DFT code divides it among the atoms, and another division would give other shares.", "zero_of_the_shifts": "The blank only adds HfO₂ to HfO₂, which should shift nothing, yet its vacuum step lies 0.26 ± 0.05 V from that of the stack with no layer, for an unknown cause. So the zero of these shifts is unsure by about that much, and those from the blank were mostly more negative than the measured ones. This layer's mean shift is negative from the blank and positive from the stack with no layer, so the calculation doesn't show which way it moves a threshold.", "threshold_shift_of_all_cells_V": {"mean": -0.208, "standard_error": 0.075, "cells": 126, "mean_from_the_stack_with_no_layer": 0.061}, "r2SCAN": {"vacuum_step_hafnia_less_silica_eV": -1.35, "slab_gap_eV": 4.272, "highest_filled_state_shares": {"Si": 0.0, "O": 0.95, "Hf": 0.05, "B": 0.0, "Sc": 0.0}, "lowest_empty_state_shares": {"Si": 0.01, "O": 0.29, "Hf": 0.15, "B": 0.0, "Sc": 0.55}, "threshold_shift_V": -0.13, "largest_force_left_eV_per_angstrom": 0.114, "dopants": {"B": {"effective_coordination_number": 2.83, "oxygen_bond_angstrom": 1.365, "share_of_its_oxygens_on_Si": 0.36, "share_of_its_oxygens_on_Hf": 0.45}, "Sc": {"effective_coordination_number": 4.21, "oxygen_bond_angstrom": 2.011, "share_of_its_oxygens_on_Si": 0.38, "share_of_its_oxygens_on_Hf": 0.46}}, "Si_O_Si_bridges": 41, "oxygens_on_one_Si": 14, "O_O_bonds": 0}, "structure_from_the_learned_potentials": {"cell_angstrom": [10.5, 10.5, 29.0], "elements": "Si O Si O O O O O O Si O O Si O O O Si O O O Si O O O Si O O O O O Si O Si Si Si Si Si Si O O O O O Si Si O O O Si O O Si O Si Si O O Si O Si O O O O Si O O O O O Si O O Hf O O O O O O O O Hf Hf O Hf O O Hf O O O O O O O O O Hf Hf Hf Hf Hf Hf Hf O Hf O O O O O Hf Hf Hf Hf O O O Hf O O O Hf O O O Hf O O O O O Hf Hf O O O O Hf O Hf O O O B O O Sc O Sc B B Sc O O B O O O O O O Sc", "tags": "00101001100001000111111100000101000011100011011011010110011001000110111021122122111211212121211222121211122111121121221122221122221212211212122111111111111111111111", "positions_angstrom": [[4.132, 8.754, 6.073], [2.688, 8.373, 5.372], [4.745, 0.943, 16.149], [7.721, 10.191, 6.434], [5.118, 10.134, 12.535], [3.812, 10.216, 6.681], [1.936, 1.716, 6.192], [4.453, 2.532, 10.461], [0.042, 8.757, 13.97], [5.612, 3.394, 6.785], [0.353, 2.418, 8.282], [10.269, 0.332, 6.788], [8.254, 7.881, 8.609], [9.365, 2.77, 10.46], [8.756, 3.938, 8.044], [3.432, 5.638, 8.492], [9.342, 2.672, 8.875], [2.814, 5.047, 20.086], [1.224, 6.286, 9.91], [6.948, 3.624, 10.745], [1.223, 6.0, 11.506], [4.987, 5.118, 10.486], [6.288, 4.899, 13.857], [0.147, 4.988, 12.089], [0.407, 1.832, 6.743], [3.043, 1.366, 8.461], [9.001, 9.326, 8.592], [4.945, 4.82, 6.362], [0.233, 7.231, 5.693], [8.843, 8.968, 11.758], [9.237, 6.753, 6.131], [3.549, 7.406, 10.291], [8.638, 3.799, 6.417], [2.546, 6.866, 9.116], [3.883, 5.871, 6.936], [1.753, 7.31, 6.219], [9.528, 9.748, 12.966], [6.065, 6.469, 13.53], [2.196, 1.254, 10.998], [9.83, 2.774, 5.916], [2.514, 5.866, 6.041], [5.71, 3.415, 8.389], [8.793, 3.448, 12.849], [10.332, 3.867, 13.23], [7.04, 8.724, 6.215], [4.815, 6.796, 12.53], [10.446, 4.382, 14.76], [8.46, 1.379, 8.397], [5.518, 3.669, 9.99], [7.449, 1.396, 11.855], [4.424, 7.41, 6.961], [7.548, 8.072, 11.387], [5.634, 8.903, 5.411], [4.06, 6.161, 11.277], [8.121, 2.815, 11.511], [9.16, 6.843, 7.754], [8.917, 5.226, 5.704], [3.513, 1.269, 10.034], [7.981, 7.257, 10.059], [3.354, 1.25, 6.893], [6.888, 8.104, 7.737], [8.36, 10.169, 13.99], [7.098, 3.296, 6.12], [4.581, 2.198, 6.381], [8.854, 0.055, 7.547], [0.89, 2.661, 12.947], [4.46, 10.427, 10.245], [1.863, 7.658, 7.838], [6.3, 8.998, 10.861], [2.714, 5.456, 11.854], [1.421, 1.221, 12.449], [8.114, 7.74, 5.469], [9.211, 1.635, 23.574], [6.838, 0.856, 18.774], [7.932, 4.821, 19.79], [6.402, 1.632, 23.624], [9.212, 5.137, 23.572], [4.896, 4.436, 16.476], [1.472, 3.384, 21.813], [3.967, 8.633, 23.575], [2.402, 8.143, 13.88], [8.944, 0.8, 17.764], [9.817, 0.126, 19.496], [0.006, 10.382, 23.201], [4.85, 1.994, 14.902], [4.204, 3.521, 19.575], [3.962, 1.64, 23.57], [5.771, 7.315, 14.854], [7.839, 1.634, 22.102], [4.134, 8.32, 17.982], [4.003, 6.883, 21.616], [3.447, 0.88, 17.153], [9.218, 8.636, 23.575], [3.178, 3.474, 17.784], [10.132, 8.608, 19.24], [3.959, 5.137, 23.576], [6.401, 5.133, 23.626], [3.997, 3.391, 21.616], [6.33, 3.512, 15.271], [5.256, 6.884, 23.201], [6.756, 4.932, 18.215], [2.591, 5.135, 22.1], [9.573, 3.577, 19.534], [0.439, 6.784, 19.493], [3.546, 6.799, 19.306], [6.722, 3.384, 21.812], [0.009, 6.884, 23.197], [7.305, 7.104, 12.653], [7.192, 9.349, 16.806], [0.292, 1.945, 19.76], [2.968, 1.784, 19.784], [9.248, 3.383, 21.618], [0.623, 5.257, 16.435], [1.65, 2.052, 18.239], [7.839, 5.134, 22.101], [3.35, 10.048, 18.9], [9.251, 10.382, 21.617], [1.152, 5.135, 23.623], [8.214, 1.703, 20.02], [8.519, 8.183, 17.894], [1.152, 1.633, 23.628], [6.408, 8.636, 23.627], [6.725, 10.383, 21.809], [5.251, 3.384, 23.199], [5.98, 2.921, 18.956], [6.194, 1.228, 16.883], [6.727, 6.885, 21.815], [5.259, 10.382, 23.2], [1.475, 10.384, 21.813], [4.002, 10.381, 21.618], [9.72, 6.378, 17.91], [9.252, 6.886, 21.615], [1.296, 0.086, 18.412], [2.594, 8.635, 22.101], [2.588, 1.635, 22.102], [5.177, 0.049, 19.269], [0.148, 4.999, 20.19], [1.478, 6.886, 21.807], [4.806, 9.936, 15.473], [0.002, 3.383, 23.201], [9.599, 8.951, 16.21], [7.844, 8.634, 22.102], [1.158, 8.633, 23.624], [2.538, 8.484, 20.008], [0.291, 3.578, 17.722], [1.21, 8.03, 13.35], [0.056, 0.299, 12.342], [5.014, 5.434, 19.069], [8.214, 0.36, 15.985], [7.507, 1.916, 14.796], [3.644, 9.639, 13.834], [10.317, 8.214, 15.352], [5.282, 9.857, 11.182], [6.656, 0.76, 13.437], [7.595, 4.063, 16.68], [7.878, 9.521, 19.386], [3.547, 4.284, 16.687], [2.526, 4.836, 16.005], [2.385, 0.535, 13.529], [0.856, 7.429, 12.207], [0.386, 7.035, 15.504], [1.89, 6.494, 18.176], [6.931, 6.924, 17.714], [5.626, 8.19, 16.555]]}, "structure_after_r2SCAN": {"cell_angstrom": [10.5, 10.5, 29.0], "elements": "Si O Si O O O O O O Si O O Si O O O Si O O O Si O O O Si O O O O O Si O Si Si Si Si Si Si O O O O O Si Si O O O Si O O Si O Si Si O O Si O Si O O O O Si O O O O O Si O O Hf O O O O O O O O Hf Hf O Hf O O Hf O O O O O O O O O Hf Hf Hf Hf Hf Hf Hf O Hf O O O O O Hf Hf Hf Hf O O O Hf O O O Hf O O O Hf O O O O O Hf Hf O O O O Hf O Hf O O O B O O Sc O Sc B B Sc O O B O O O O O O Sc", "tags": "00101001100001000111111100000101000011100011011011010110011001000110111021122122111211212121211222121211122111121121221122221122221212211212122111111111111111111111", "positions_angstrom": [[4.132, 8.754, 6.073], [2.688, 8.373, 5.372], [4.756, 1.312, 16.085], [7.721, 10.191, 6.434], [5.122, 10.299, 12.514], [3.812, 10.216, 6.681], [1.936, 1.716, 6.192], [4.485, 2.57, 10.463], [0.039, 8.997, 13.895], [5.612, 3.394, 6.785], [0.353, 2.418, 8.282], [10.269, 0.332, 6.788], [8.254, 7.881, 8.609], [9.393, 2.831, 10.452], [8.756, 3.938, 8.044], [3.432, 5.638, 8.492], [9.342, 2.672, 8.875], [2.852, 5.458, 20.016], [1.236, 6.342, 9.941], [6.971, 3.722, 10.719], [1.264, 6.173, 11.55], [4.969, 5.151, 10.496], [6.387, 5.195, 13.901], [0.144, 5.232, 12.155], [0.407, 1.832, 6.743], [3.043, 1.366, 8.461], [9.001, 9.326, 8.592], [4.945, 4.82, 6.362], [0.233, 7.231, 5.693], [8.891, 9.177, 11.672], [9.237, 6.753, 6.131], [3.572, 7.446, 10.246], [8.638, 3.799, 6.417], [2.546, 6.866, 9.116], [3.883, 5.871, 6.936], [1.753, 7.31, 6.219], [9.518, 9.979, 12.896], [6.104, 6.741, 13.53], [2.199, 1.4, 10.988], [9.83, 2.774, 5.916], [2.514, 5.866, 6.041], [5.71, 3.415, 8.389], [8.823, 3.618, 12.817], [10.344, 4.063, 13.237], [7.04, 8.724, 6.215], [4.891, 6.947, 12.461], [10.459, 4.559, 14.772], [8.46, 1.379, 8.397], [5.528, 3.72, 9.984], [7.487, 1.524, 11.853], [4.424, 7.41, 6.961], [7.592, 8.255, 11.369], [5.634, 8.903, 5.411], [4.095, 6.248, 11.275], [8.155, 2.941, 11.499], [9.16, 6.843, 7.754], [8.917, 5.226, 5.704], [3.514, 1.337, 10.028], [7.98, 7.338, 10.092], [3.354, 1.25, 6.893], [6.888, 8.104, 7.737], [8.353, 10.367, 13.935], [7.098, 3.296, 6.12], [4.581, 2.198, 6.381], [8.854, 0.055, 7.547], [0.923, 2.878, 12.932], [4.424, 10.48, 10.241], [1.863, 7.658, 7.838], [6.336, 9.163, 10.849], [2.742, 5.61, 11.919], [1.436, 1.43, 12.436], [8.114, 7.74, 5.469], [9.266, 2.045, 23.511], [6.885, 1.243, 18.692], [7.976, 5.236, 19.728], [6.457, 2.043, 23.561], [9.267, 5.548, 23.508], [4.938, 4.769, 16.412], [1.527, 3.794, 21.749], [4.022, 9.044, 23.512], [2.395, 8.391, 13.934], [9.004, 1.115, 17.694], [9.864, 0.501, 19.461], [0.061, 10.792, 23.138], [4.83, 2.353, 14.839], [4.234, 3.926, 19.512], [4.017, 2.05, 23.507], [5.728, 7.66, 14.791], [7.894, 2.045, 22.038], [4.19, 8.713, 17.907], [4.058, 7.293, 21.552], [3.461, 1.205, 17.086], [9.273, 9.046, 23.512], [3.213, 3.821, 17.719], [10.172, 8.982, 19.195], [4.014, 5.548, 23.512], [6.456, 5.543, 23.562], [4.052, 3.801, 21.552], [6.379, 3.776, 15.278], [5.311, 7.294, 23.138], [6.798, 5.298, 18.163], [2.646, 5.546, 22.036], [9.611, 3.967, 19.482], [0.49, 7.156, 19.423], [3.595, 7.192, 19.224], [6.777, 3.795, 21.748], [0.064, 7.294, 23.133], [7.368, 7.38, 12.701], [7.212, 9.768, 16.818], [0.326, 2.331, 19.717], [3.014, 2.186, 19.736], [9.303, 3.793, 21.554], [0.666, 5.561, 16.385], [1.682, 2.417, 18.209], [7.894, 5.545, 22.038], [3.405, 10.424, 18.836], [9.306, 10.793, 21.554], [1.208, 5.545, 23.559], [8.256, 2.097, 19.94], [8.559, 8.558, 17.867], [1.207, 2.043, 23.565], [6.463, 9.046, 23.563], [6.78, 10.794, 21.746], [5.307, 3.795, 23.136], [6.016, 3.321, 18.926], [6.177, 1.674, 16.834], [6.782, 7.296, 21.751], [5.314, 10.793, 23.136], [1.53, 10.795, 21.75], [4.057, 10.791, 21.555], [9.764, 6.744, 17.869], [9.307, 7.296, 21.552], [1.341, 0.457, 18.398], [2.65, 9.046, 22.038], [2.643, 2.045, 22.038], [5.231, 0.439, 19.194], [0.192, 5.384, 20.134], [1.533, 7.296, 21.744], [4.892, 10.307, 15.41], [0.057, 3.793, 23.138], [9.614, 9.25, 16.137], [7.899, 9.045, 22.039], [1.214, 9.043, 23.561], [2.602, 8.871, 19.942], [0.327, 3.942, 17.681], [1.235, 8.259, 13.334], [0.048, 0.549, 12.321], [5.046, 5.823, 18.968], [8.311, 0.669, 15.913], [7.513, 2.151, 14.727], [3.665, 9.852, 13.849], [10.287, 8.48, 15.266], [5.287, 9.978, 11.174], [6.634, 0.957, 13.427], [7.647, 4.337, 16.684], [7.922, 9.902, 19.364], [3.586, 4.625, 16.616], [2.569, 5.183, 15.927], [2.391, 0.74, 13.525], [0.953, 7.65, 12.175], [0.312, 7.28, 15.404], [1.939, 6.874, 18.094], [6.987, 7.298, 17.633], [5.681, 8.553, 16.511]]}, "run_times": ["melt and quench of 2 cells with the learned potential PET-MAD, 64 runs (164 atoms): 2,344 to 6,112 s each on 4 vCPUs (AMD EPYC, Intel Xeon).", "r²SCAN relaxation, 128 runs (164 atoms): 100 to 1,274 s each on 16 vCPUs (AMD EPYC, Intel Xeon).", "HSE06 single point, 4 runs (164 atoms): 484 to 896 s each on 16 vCPUs (AMD EPYC, Intel Xeon)."]}